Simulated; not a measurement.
{"title": "HF breaking the last Si–O back bond of (*O)SiF₃, on amorphous SiO₂ with 4.1 OH per nm² (after 2 HF), at site 1", "sort": "cleavage of the last back bond", "process": "chemical etching, by neutral molecules or atoms in a vacuum, with no ions, light or solvent", "equation": "(*O)SiF₃ + HF(g) → *OH + SiF₄(g)", "notation": "A star marks an atom that is bound to the rest of the solid, a dot a dangling bond, and (g) one molecule or atom in the gas.", "surface": "amorphous SiO₂ with 4.1 OH per nm². On the reacting Si atom, F took the place of OH. The surface had already been through (*O)₃SiF + HF(g) → (*O)₂SiF₂ + *OH. Then came (*O)₂SiF₂ + HF(g) → (*O)SiF₃ + *OH. Each earlier step gave the lowest such product that a search found, whatever its barrier. The values are those of this slab's site 1 alone, and a glass's other sites can differ widely, even with the same formula.", "molecules": ["HF, hydrogen fluoride"], "series": [{"series": "A molecule breaks one of a surface atom's bonds (the proton's relay: none; the surface: amorphous SiO₂ with 4.1 OH per nm²; the site: 1; the bond: to *O (a back bond); the atom's end groups: F₃; the atom's bonds to the solid: 1; the earlier steps: 2 × HF)", "what_changes": "the etchant", "here": "HF"}, {"series": "A molecule breaks one of a surface atom's bonds (the etchant: HF; the surface: amorphous SiO₂ with 4.1 OH per nm²; the site: 1; the bond: to *O (a back bond); the atom's end groups: F₃; the atom's bonds to the solid: 1; the earlier steps: 2 × HF)", "what_changes": "the proton's relay", "here": "none"}, {"series": "A molecule breaks one of a surface atom's bonds (the etchant: HF; the proton's relay: none; the atom's end groups: F₃; the atom's bonds to the solid: 1; the earlier steps: 2 × HF; the kind of bond: one to the solid)", "what_changes": "the surface and its site", "here": "amorphous SiO₂ with 4.1 OH per nm²; site 1; (*O)SiF₃; bond to *O (a back bond)"}, {"series": "A molecule breaks one of a surface atom's bonds (the etchant: HF; the proton's relay: none; the surface: amorphous SiO₂ with 4.1 OH per nm²; the site: 1; the atom's end groups at first: F; the kind of bond: one to the solid; the earlier steps' gas: HF)", "what_changes": "the number of earlier steps on that atom", "here": "2, (*O)SiF₃, bond to *O (a back bond)"}, {"series": "A molecule breaks one of a surface atom's bonds (the etchant: HX; the proton's relay: none; the surface: amorphous SiO₂ with 4.1 OH per nm²; the site: 1; the bond: to *O (a back bond); the atom's end groups: X₃; the atom's bonds to the solid: 1; the earlier steps: 2 × HX)", "what_changes": "the halogen X", "here": "F"}], "method": {"slab": "The slab was cut from a glass that the learned potential PET-MAD-S 1.6 quenched from the melt, and that r²SCAN+rVV10 relaxed to zero stress. Its lower part is held, and the cut bonds there are capped with H or OH. That potential chose which silanols to condense, and annealed the top, and r²SCAN+rVV10 then chose among several forms. For this record DFT relaxed all but the 34 held atoms of the slab's 104 (Si₂₉H₁₃O₅₉F₃), in a periodic cell of 12.05 by 12.04 Å at 91° (1.45 nm²) that is 27.5 Å high.", "dft": "Plane-wave PAW DFT, with a cutoff of 570 eV (around which the plane waves fade out), the Γ point alone, Gaussian smearing of 0.01 eV and a dipole correction. Each gas is one molecule in a box, at the same cutoff. Structures were converged on r²SCAN+rVV10's own forces, to 0.03 eV/Å unless a doubt says otherwise, by our optimiser, in which a learned potential only chooses the next point. Each energy is then a single point with a search for lower electronic states, magnetic ones included. The values in HSE06-D3(BJ), rev-vdW-DF2, RPBE and ωB97M-V are such single points on r²SCAN+rVV10's structures, and not those methods' own minima or saddles. RPBE has no dispersion term, so can put a state that dispersion binds, as it does a large adsorbed molecule, far too high.", "search": "Paths were searched with the potential PET-MAD (PET-MAD-S 1.6, learned from r²SCAN without spin), with D3(BJ) added. From 1 choice of reacting atoms it relaxed 211 poses with the bonds half made, tried to climb from 27 of them to saddles, and drove the bonds from 16 other starts, and found 35 paths, repeats included. 4 of the lowest paths were then tried in DFT. Each saddle has a negative curvature in DFT, and was followed down on both sides. A lower path, or another reaction altogether, may exist. Any barrier between the gas and the path's start wasn't searched for in DFT. Beside those counts, a second search from 38 new starts, with another learned potential, offered DFT one further path. The lowest product was also sought by a second search, from new starts. DFT also relaxed an adsorbed form that an earlier search had met on this surface, for this step or another. That gave the adsorbed complex. ", "clusters": "A value “on a cluster” is the slab's in ωB97M-V, plus the named method's less ωB97M-V's on H4F4OSi2, which is cut from each structure around the reacting atoms, with H on its 3 cut bonds. A gas is its own cluster. Those runs are the DFT code's, all-electron and scalar-relativistic, with the functionals in x2c-TZVPPall with added diffuse functions, and with no counterpoise correction. CCSD(T) is on restricted Hartree–Fock orbitals, with a frozen core and frozen natural orbitals, in x2c-TZVPPall, and MP2 adds the step to x2c-QZVPPall with diffuse functions, without extrapolating. Whatever the cluster leaves out, such as most of a molecule's binding by dispersion, stays the hybrid's. As a test of the cut, the change from r²SCAN+rVV10 to ωB97M-V in the barrier differs by 0.03 eV between cluster and slab, or 3% of that value. The lowest product has a cluster of its own, around its reacting atoms and any other changed bonds, which is cut from the surface before the step too. No test of that cut is given.", "zero_point_terms": "They are harmonic, from the vibrations of 8 atoms at and around the reacting bonds, with all the others held.", "warnings": "The optimiser's points go through the program's interface for dynamics, which can warn of a trajectory's energy whenever the search jumps to an unrelated structure. A real change of electronic state at a given structure shows against its single point, and is then listed as a doubt."}, "known_errors": ["Where 17 saddles from the same search were set against experiments, mostly for small molecules on silicon and metals, r²SCAN+rVV10's energy from the gas was off by 0.38 eV on average (70% of their mean size), and too low in 16. Against seven measured activation energies of eliminations from silanes, halodisilanes and germanes in the gas, r²SCAN+rVV10 with zero-point terms was off by 0.18 eV on average (8%), and missed our mark on the changes between like reactions (0.28 eV off, or about 100% of their mean size). On those molecules ωB97M-V (7%) and CCSD(T) (5%) met our marks. The highest step of one atom's removal didn't predict the measured activation energies of eight whole etches of Si and SiO₂, and missed our mark. Three of those, all by halogens or their atoms, had a stage for which no path to a stable product was found, and the other five were off by 0.8 eV on average (about 80%).", "In a random 44 steps with a whole barrier, a harder search from another seed moved that by a mean 0.04 eV (3%), and lowered no highest saddle by over 0.05 eV, but in two it found only a barrier 0.3 or 0.5 eV (5 or 48%) higher. Of eight with a partial or stray path, it lowered one by 1.05 eV (75% of those barriers' mean). Of 11 with no barrier, it gave a saddle in one. ", "Energies are electronic ones, extrapolated to no smearing, with no zero-point, thermal or entropy terms and no spin–orbit coupling. They hold for this slab and coverage, and the slab's size wasn't varied for this case.", "A surface that earlier steps prepared may not be in its lowest form. "], "doubts": ["This is one patch of 1.5 nm² of one glass, whose sites differ from each other and from other patches'. It has strained small rings, and hollows about 5 Å deep."], "reacting_bonds": {"mechanism_searched": "The reacting Si atom gains F, and the O atom from which it parts gains H.", "site_and_mechanism": "directly", "bonds_to_form": ["Si74–F105", "O78–H106"], "bonds_to_break": ["F105–H106", "Si74–O78"]}, "outcome": "One saddle was found on the path. ", "values": [{"quantity": "barrier", "definition": "The energy of the saddle less that of the adsorbed complex. The path itself starts 0.37 eV above the latter, and no barrier between those two was calculated.", "eV": {"r²SCAN+rVV10": 1.17, "CCSD(T) on a cluster": 1.38, "HSE06-D3(BJ)": 1.26, "rev-vdW-DF2": 1.16, "RPBE": 1.2, "ωB97M-V": 1.26}, "agreement": "The slab's 4 methods with dispersion span 0.10 eV, or 9% of r²SCAN+rVV10's value.", "zero_point_term_to_add_eV": {"r²SCAN+rVV10": -0.09}}, {"quantity": "saddle's energy from the gas", "definition": "The energy of the saddle less that of the reactants apart. It's negative where the saddle lies below the gas's level.", "eV": {"r²SCAN+rVV10": 0.52, "CCSD(T) on a cluster": 0.81, "HSE06-D3(BJ)": 0.68, "rev-vdW-DF2": 0.58, "RPBE": 0.96, "ωB97M-V": 0.68}, "agreement": "The slab's 4 methods with dispersion agree on the sign, and span 0.16 eV, or 31% of r²SCAN+rVV10's value. RPBE, without dispersion, has the same sign as r²SCAN+rVV10.", "zero_point_term_to_add_eV": {"r²SCAN+rVV10": -0.01}}, {"quantity": "reverse barrier", "definition": "The energy of the saddle less that of the path's end.", "eV": {"CCSD(T) on a cluster": 1.1, "HSE06-D3(BJ)": 1.01, "RPBE": 1.24, "ωB97M-V": 1.01}, "zero_point_term_to_add_eV": {"r²SCAN+rVV10": -0.11}}, {"quantity": "adsorption energy", "definition": "The energy of the adsorbed complex less that of the reactants apart. It's negative where the gas binds, before it reacts. Only places near the reacting sites were searched.", "eV": {"r²SCAN+rVV10": -0.65, "CCSD(T) on a cluster": -0.56, "HSE06-D3(BJ)": -0.58, "rev-vdW-DF2": -0.58, "RPBE": -0.23, "ωB97M-V": -0.58}, "agreement": "The slab's 4 methods with dispersion agree on the sign, and span 0.07 eV, or 11% of r²SCAN+rVV10's value. RPBE, without dispersion, has the same sign as r²SCAN+rVV10.", "zero_point_term_to_add_eV": {"r²SCAN+rVV10": 0.08}}, {"quantity": "reaction energy", "definition": "The energy of the products apart less that of the reactants apart. It's negative where the step releases energy. The surface after was relaxed from this path's end, and may not be in its lowest form.", "eV": {"r²SCAN+rVV10": -0.01, "CCSD(T) on a cluster": 0.05, "HSE06-D3(BJ)": 0.03, "rev-vdW-DF2": -0.06, "RPBE": -0.34, "ωB97M-V": 0.05}, "agreement": "The slab's 4 methods with dispersion disagree on the sign, and span 0.11 eV.", "zero_point_term_to_add_eV": {"r²SCAN+rVV10": 0.08}}, {"quantity": "reaction energy to the lowest product found", "definition": "The same equation's energy, to the lowest product of a separate search over sites and conformers, which a learned potential proposed and DFT relaxed. No path to that product is given. This case's series take this value. Its route or site: directly. In it O78 is bonded to H106 and Si71; H106 is bonded to O78.", "eV": {"r²SCAN+rVV10": -0.21, "CCSD(T) on a cluster": -0.16, "HSE06-D3(BJ)": -0.16, "rev-vdW-DF2": -0.26, "RPBE": -0.47, "ωB97M-V": -0.16}, "agreement": "The slab's 4 methods with dispersion agree on the sign, and span 0.10 eV, or 48% of r²SCAN+rVV10's value. RPBE, without dispersion, has the same sign as r²SCAN+rVV10."}, {"quantity": "reaction energy before anything leaves", "definition": "The energy of the path's end less that of the reactants apart.", "eV": {"r²SCAN+rVV10": -0.42, "CCSD(T) on a cluster": -0.29, "HSE06-D3(BJ)": -0.33, "rev-vdW-DF2": -0.36, "RPBE": -0.28, "ωB97M-V": -0.33}, "agreement": "The slab's 4 methods with dispersion agree on the sign, and span 0.09 eV, or 21% of r²SCAN+rVV10's value. RPBE, without dispersion, has the same sign as r²SCAN+rVV10.", "zero_point_term_to_add_eV": {"r²SCAN+rVV10": 0.1}}, {"quantity": "desorption energy of what leaves", "definition": "The energy of the products apart less that of the path's end. It includes the surface's relaxation afterwards, and no barrier to it was searched for. In r²SCAN+rVV10 its surface after the step lies 0.20 eV above the lowest product found, so a better way to the gas may need up to that much less.", "eV": {"r²SCAN+rVV10": 0.41, "CCSD(T) on a cluster": 0.34, "HSE06-D3(BJ)": 0.37, "rev-vdW-DF2": 0.3, "RPBE": -0.06, "ωB97M-V": 0.38}, "agreement": "The slab's 4 methods with dispersion agree on the sign, and span 0.11 eV, or 27% of r²SCAN+rVV10's value. RPBE, without dispersion, has the opposite sign to r²SCAN+rVV10.", "zero_point_term_to_add_eV": {"r²SCAN+rVV10": -0.02}}], "rate_constants": {"about": "log₁₀ of rates in s⁻¹ over one saddle at one site, by harmonic transition-state theory. Each takes its method's energies, and r²SCAN+rVV10's quantum vibrations of the atoms that the zero-point terms cover, with those under 50 cm⁻¹ raised to that. The spread is that of the methods with dispersion. It isn't the whole error, since tunnelling, other paths, anharmonic motion and the other atoms' entropy are left out. None is given where a barrier is too low for the theory, or from a molecule that the method binds by under 3kT. They haven't been checked against measurements, and aren't rates of growth or etching.", "tables": [{"of": "From the gas over the saddle. It's for a free site and an ideal gas at 1 Torr, and holds while adsorbed molecules mostly desorb again. None is given where they would mostly fill the site.", "rates": [{"celsius": 25, "log10_per_second": {"r²SCAN+rVV10": null, "CCSD(T) on a cluster": -10.9, "HSE06-D3(BJ)": -8.7, "rev-vdW-DF2": -6.9, "RPBE": -13.5, "ωB97M-V": -8.7}}, {"celsius": 250, "log10_per_second": {"r²SCAN+rVV10": -2.5, "CCSD(T) on a cluster": -5.3, "HSE06-D3(BJ)": -4.0, "rev-vdW-DF2": -3.0, "RPBE": -6.8, "ωB97M-V": -4.0}, "spread_in_decades": 2.8}, {"celsius": 600, "log10_per_second": {"r²SCAN+rVV10": -0.5, "CCSD(T) on a cluster": -2.2, "HSE06-D3(BJ)": -1.5, "rev-vdW-DF2": -0.9, "RPBE": -3.1, "ωB97M-V": -1.5}, "spread_in_decades": 1.7}]}, {"of": "From the adsorbed complex over the saddle. The molecule can desorb instead, so this doesn't rank gases by how readily they react.", "rates": [{"celsius": 25, "log10_per_second": {"r²SCAN+rVV10": -6.2, "CCSD(T) on a cluster": -9.6, "HSE06-D3(BJ)": -7.6, "rev-vdW-DF2": -6.0, "RPBE": -6.6, "ωB97M-V": -7.7}, "spread_in_decades": 3.6}, {"celsius": 250, "log10_per_second": {"r²SCAN+rVV10": 1.6, "CCSD(T) on a cluster": -0.3, "HSE06-D3(BJ)": 0.8, "rev-vdW-DF2": 1.8, "RPBE": 1.4, "ωB97M-V": 0.8}, "spread_in_decades": 2.1}, {"celsius": 600, "log10_per_second": {"r²SCAN+rVV10": 5.8, "CCSD(T) on a cluster": 4.7, "HSE06-D3(BJ)": 5.3, "rev-vdW-DF2": 5.9, "RPBE": null, "ωB97M-V": 5.3}, "spread_in_decades": 1.2}]}, {"of": "Backwards from the path's end over the saddle. The molecule can desorb instead, so this doesn't rank gases by how readily they react.", "rates": [{"celsius": 25, "log10_per_second": {"r²SCAN+rVV10": -2.1, "CCSD(T) on a cluster": -4.8, "HSE06-D3(BJ)": -3.3, "rev-vdW-DF2": -2.0, "RPBE": null, "ωB97M-V": -3.2}, "spread_in_decades": 2.8}, {"celsius": 250, "log10_per_second": {"r²SCAN+rVV10": 3.9, "CCSD(T) on a cluster": 2.4, "HSE06-D3(BJ)": 3.2, "rev-vdW-DF2": 4.0, "RPBE": null, "ωB97M-V": 3.3}, "spread_in_decades": 1.6}, {"celsius": 600, "log10_per_second": {"r²SCAN+rVV10": 7.2, "CCSD(T) on a cluster": 6.2, "HSE06-D3(BJ)": 6.8, "rev-vdW-DF2": 7.2, "RPBE": null, "ωB97M-V": 6.8}, "spread_in_decades": 1.0}]}]}, "notes": ["Where two minima follow each other on the path, the saddle between them wasn't located. They can differ in conformation or in bonding.", "No saddle was located between intermediate 1 and the path's end. But a chain of 45 DFT points joins them, in steps of at most 0.45 Å for an atom and 0.15 Å for a bond, and in r²SCAN+rVV10 its top lies at -0.30 eV, against +0.52 eV for the saddle."], "states": {"about": "All of these are r²SCAN+rVV10's, unless a key names another method. An atom's number is its place in the cell, and a bonded neighbour is any atom within about 1.3 times the sum of the covalent radii, which at a saddle can be a mere contact. Energies count from the surface before the step, with any arriving gas far away. An imaginary wavenumber is from DFT's curvature along a direction that the optimiser's model gave, so its size is a lower limit. Stiff vibrations are the harmonic ones above 1300 cm⁻¹, of the atoms around the reacting bonds alone. A slab's gap and edges are those of the whole thin slab at its k-points, surface states and underside included, so they aren't the material's own. Where a molecule has no bound empty level, its LUMO is a state of its box. The dipole is the whole cell's, and is positive where its positive end is on top.", "in_order": [{"state": "the surface before the step", "is": "a minimum", "lengths_Å": {"Si74–O78": 1.6}, "bonded_neighbours_Å": {"Si74": "F100 1.56, F103 1.57, F101 1.57, O78 1.60", "O78": "Si74 1.60, Si71 1.63"}, "bader_charges_e": {"Si74": 3.39, "O78": -1.68}, "gap_eV": {"r²SCAN+rVV10": 6.44, "HSE06-D3(BJ)": 7.54}, "band_edges_from_the_vacuum_eV": {"r²SCAN+rVV10": {"highest_filled": -8.2, "lowest_empty": -1.76}, "HSE06-D3(BJ)": {"highest_filled": -9.14, "lowest_empty": -1.6}}, "dipole_e_Å": -0.34, "angles_deg": {"Si74–O78–Si71": 142}}, {"state": "the arriving gas", "is": "a molecule of HF", "lengths_Å": {"F105–H106": 0.92}, "stiff_vibrations_per_cm": [4095], "bonded_neighbours_Å": {"F105": "H106 0.92", "H106": "F105 0.92"}, "bader_charges_e": {"F105": -0.72, "H106": 0.72}, "homo_lumo_gap_eV": {"r²SCAN+rVV10": 9.73, "HSE06-D3(BJ)": 10.74}}, {"state": "the adsorbed complex", "is": "a minimum off the path, the lowest that was found with the gas whole, which may lie at another site", "energy_eV": -0.65, "lengths_Å": {"F105–H106": 0.96, "H106–O92": 1.58, "F105–H99": 1.77}, "stiff_vibrations_per_cm": [3325], "bonded_neighbours_Å": {"O92": "H93 0.96, Si71 1.65", "H99": "O98 0.97", "F105": "H106 0.96", "H106": "F105 0.96"}, "bader_charges_e": {"O92": -1.43, "H99": 0.66, "F105": -0.78, "H106": 0.74, "sum over the atoms from the gas": -0.03}, "gap_eV": {"r²SCAN+rVV10": 6.33, "HSE06-D3(BJ)": 7.44}, "dipole_e_Å": -0.44}, {"state": "the path's start", "is": "a minimum", "energy_eV": -0.29, "lengths_Å": {"Si74–F105": 2.52, "O78–H106": 2.53, "F105–H106": 0.95, "Si74–O78": 1.6}}, {"state": "the saddle", "is": "a saddle", "energy_eV": 0.52, "lengths_Å": {"Si74–F105": 1.83, "O78–H106": 1.2, "F105–H106": 1.19, "Si74–O78": 1.72}, "angles_deg": {"H106–F105–Si74": 78, "O78–Si74–F105": 74, "F105–H106–O78": 126, "Si74–O78–H106": 82}, "imaginary_wavenumber_per_cm": 948, "stiff_vibrations_per_cm": [1929], "bonded_neighbours_Å": {"Si74": "F101 1.57, F100 1.59, F103 1.64, F105 1.83, O78 1.72", "O78": "H106 1.20, Si71 1.67, Si74 1.72", "F105": "H106 1.19, Si74 1.83", "H106": "F105 1.19, O78 1.20"}, "bader_charges_e": {"Si74": 3.39, "O78": -1.6, "F105": -0.79, "H106": 0.69}, "gap_eV": {"r²SCAN+rVV10": 6.46, "HSE06-D3(BJ)": 7.59}, "dipole_e_Å": -0.73}, {"state": "intermediate 1", "is": "a minimum", "energy_eV": -0.37, "lengths_Å": {"Si74–F105": 1.61, "O78–H106": 1.02, "F105–H106": 2.25, "Si74–O78": 1.81}}, {"state": "the path's end", "is": "a minimum", "energy_eV": -0.42, "lengths_Å": {"Si74–F105": 1.57, "O78–H106": 0.98, "F105–H106": 3.35, "Si74–O78": 2.66}, "stiff_vibrations_per_cm": [3417], "bonded_neighbours_Å": {"Si74": "F101 1.56, F103 1.56, F100 1.57, F105 1.57", "O78": "H106 0.98, Si71 1.62", "F105": "Si74 1.57", "H106": "O78 0.98"}, "bader_charges_e": {"Si74": 3.4, "O78": -1.49, "F105": -0.86, "H106": 0.66}, "gap_eV": {"r²SCAN+rVV10": 6.43, "HSE06-D3(BJ)": 7.55}, "dipole_e_Å": -0.5}, {"state": "the surface after the step", "is": "a minimum", "lengths_Å": {"O78–H106": 0.97}, "stiff_vibrations_per_cm": [3573], "bonded_neighbours_Å": {"O78": "H106 0.97, Si71 1.61", "H106": "O78 0.97"}, "bader_charges_e": {"O78": -1.49, "H106": 0.65}, "gap_eV": {"r²SCAN+rVV10": 6.41, "HSE06-D3(BJ)": 7.52}, "band_edges_from_the_vacuum_eV": {"r²SCAN+rVV10": {"highest_filled": -8.18, "lowest_empty": -1.77}, "HSE06-D3(BJ)": {"highest_filled": -9.11, "lowest_empty": -1.59}}, "dipole_e_Å": -0.35}, {"state": "the leaving gas", "is": "a molecule of SiF₄", "lengths_Å": {"Si74–F105": 1.56}, "bonded_neighbours_Å": {"Si74": "F103 1.56, F105 1.56, F101 1.56, F100 1.56", "F105": "Si74 1.56"}, "bader_charges_e": {"Si74": 3.4, "F105": -0.85}, "homo_lumo_gap_eV": {"r²SCAN+rVV10": 10.51, "HSE06-D3(BJ)": 11.53}}]}, "structures": {"about": "Positions in Å of the reacting groups and the atoms that hold them, with the vacuum along +z. The minima and saddles are r²SCAN+rVV10's. The slab is periodic in its plane, so two bonded atoms may be printed a cell apart.", "the path's start": "Si71 10.86 0.43 14.54; Si74 9.47 1.50 16.93; O78 9.73 0.49 15.71; F100 8.09 2.24 16.91; F101 9.85 0.97 18.34; F103 10.51 2.70 16.68; F105 7.87 -0.40 17.33; H106 7.72 -0.83 16.49", "the saddle": "Si71 10.85 0.41 14.52; Si74 9.41 1.56 17.00; O78 9.69 0.45 15.72; F100 8.17 2.55 17.05; F101 10.14 1.33 18.37; F103 10.46 2.65 16.38; F105 8.30 0.15 17.31; H106 8.84 -0.17 16.30", "the path's end": "Si71 10.69 0.42 14.61; Si74 9.27 1.48 18.11; O78 9.48 0.40 15.68; F100 9.11 2.09 19.54; F101 8.08 0.49 17.93; F103 10.68 0.80 18.08; F105 9.20 2.72 17.13; H106 8.71 -0.16 15.48"}, "run_times": ["r²SCAN+rVV10 relaxation, with the learned potential PET-MAD choosing the steps, 20 runs (100 to 106 atoms): 40 to 126 s each on 16 vCPUs (AMD EPYC, AMD EPYC 9755, Intel Xeon).", "r²SCAN+rVV10 single point, with a search for lower electronic states, 27 runs (100 to 106 atoms): 40 to 105 s each on 16 vCPUs (AMD EPYC, AMD EPYC 9755).", "search for the lowest product with the learned potential PET-MAD and D3(BJ), 3 runs (102 to 106 atoms): 469 to 750 s each on 16 vCPUs (AMD EPYC).", "r²SCAN+rVV10 relaxation of a molecule in the DFT code, with the learned potential PET-MAD choosing the steps, 4 runs (2 to 5 atoms): 11 to 37 s each on 8 vCPUs (AMD EPYC).", "r²SCAN+rVV10 single point of a molecule in the DFT code, with a search for lower electronic states, 4 runs (2 to 5 atoms): 17 to 34 s each on 8 vCPUs (AMD EPYC).", "relaxations with the learned potential PET-MAD and D3(BJ) (104 atoms): 745 s on 8 vCPUs (AMD EPYC).", "search for the step's paths with the learned potential PET-MAD and D3(BJ) (106 atoms): 3,290 s on 16 vCPUs (Intel Xeon).", "starts for a second search with the learned potential PET-MAD and D3(BJ) (106 atoms): 412 s on 8 vCPUs (AMD EPYC).", "searches for saddles and their ends with a learned potential, and not DFT (106 atoms): 54 s on one shared H100.", "single points on a second search's paths with the learned potential PET-MAD and D3(BJ) (106 atoms): 166 s on 4 vCPUs (AMD EPYC).", "r²SCAN+rVV10 search for saddles and their ends in the DFT code, with the learned potential PET-MAD choosing the steps (106 atoms): 6,172 s on 16 vCPUs (AMD EPYC).", "first guesses at the step's saddles with the learned potential PET-MAD and D3(BJ) (106 atoms): 461 s on 16 vCPUs (AMD EPYC).", "relaxations with a learned potential, and not DFT (101 atoms): 68 s on one shared H100.", "checks of the proposed structures with the learned potential PET-MAD and D3(BJ) (106 atoms): 49 s on 8 vCPUs (AMD EPYC).", "rev-vdW-DF2 single point, with a search for lower electronic states, 2 runs (101 to 104 atoms): 48 to 51 s each on 16 vCPUs (AMD EPYC, Intel Xeon).", "RPBE single point, with a search for lower electronic states, 2 runs (101 to 104 atoms): 25 to 28 s each on 16 vCPUs (Intel Xeon).", "HSE06-D3(BJ) single point, with a search for lower electronic states, 2 runs (101 to 104 atoms): 12 to 16 s each on one H200.", "ωB97M-V single point, with a search for lower electronic states, 2 runs (101 to 104 atoms): 27 to 37 s each on one H200.", "rev-vdW-DF2 single point of a molecule in the DFT code, with a search for lower electronic states, 2 runs (2 to 5 atoms): 9 to 17 s each on 8 vCPUs (AMD EPYC).", "RPBE single point of a molecule in the DFT code, with a search for lower electronic states, 2 runs (2 to 5 atoms): 6 to 10 s each on 8 vCPUs (AMD EPYC).", "HSE06-D3(BJ) single point of a molecule in the DFT code, with a search for lower electronic states, 2 runs (2 to 5 atoms): 12 to 16 s each on 8 vCPUs (AMD EPYC).", "ωB97M-V single point of a molecule in the DFT code, with a search for lower electronic states, 2 runs (2 to 5 atoms): 30 to 40 s each on 8 vCPUs (AMD EPYC).", "rev-vdW-DF2 single points on 4 structures in the DFT code, with a search for lower electronic states, 2 runs (106 atoms): 125 to 153 s each on 16 vCPUs (AMD EPYC).", "RPBE single points on 4 structures in the DFT code, with a search for lower electronic states, 2 runs (106 atoms): 73 to 93 s each on 16 vCPUs (AMD EPYC).", "HSE06-D3(BJ) single points on 4 structures in the DFT code, with a search for lower electronic states, 2 runs (106 atoms): 62 to 73 s each on one H100.", "ωB97M-V single points on 4 structures in the DFT code, with a search for lower electronic states, 2 runs (106 atoms): 95 to 97 s each on one H100.", "r²SCAN+rVV10 force constants by finite differences in the DFT code, 8 runs (101 to 106 atoms): 130 to 691 s each on 16 vCPUs (AMD EPYC, Intel Xeon).", "r²SCAN+rVV10 force constants by finite differences in the DFT code, 2 runs (2 to 5 atoms): 25 to 86 s each on 8 vCPUs (AMD EPYC).", "r²SCAN+rVV10 search for a saddle and its ends in the DFT code, with the learned potential PET-MAD choosing the steps, 2 runs (106 atoms): 106 to 335 s each on 16 vCPUs (AMD EPYC, Intel Xeon).", "r²SCAN+rVV10 chain of points between two minima in the DFT code, with the learned potential PET-MAD choosing the steps (106 atoms): 821 s on 16 vCPUs (AMD EPYC 9755).", "single points of a molecule or a capped cluster in HSE06-D3(BJ), ωB97M-V, r²SCAN+rVV10, in a triple-zeta basis, in the DFT code, 8 runs (2 to 11 atoms): 3 to 15 s each on 8 vCPUs (AMD EPYC, AMD EPYC 9755, Intel Xeon).", "CCSD(T) of a molecule or a capped cluster in a triple-zeta basis, with MP2 in a quadruple-zeta one, in the DFT code, 4 runs (9 to 11 atoms): 19 to 55 s each on 16 vCPUs (AMD EPYC, Intel Xeon).", "CCSD(T) of a molecule or a capped cluster in a triple-zeta basis, with MP2 in a quadruple-zeta one, in the DFT code, 4 runs (2 to 6 atoms): 4 to 12 s each on 8 vCPUs (AMD EPYC, AMD EPYC 9755, Intel Xeon)."]}